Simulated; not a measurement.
{"formula": "Rb2TiF6", "space_group": "Fm-3m", "property": "spin–orbit splittings at the band edges", "method": {"name": "r²SCAN with spin–orbit coupling", "program": "dft", "known_error": "In our tests on 11 semiconductors with no atom heavier than tellurium, r²SCAN's split-off energies were typically 5% under the measured ones (in Carrier and Wei, arXiv:cond-mat/0403409), while its gaps are usually too narrow, and its spin splittings have had only one test against measurement (Sakano et al., arXiv:1205.3005)."}, "notes": ["The bands, and so the gap, were made self-consistent with spin–orbit coupling, with no atom moved.", "The crystal has an inversion, which with time reversal keeps every level twofold, so no band's spins are split.", "The remaining notes are on the crystal's structure and ground state.", "The gap of a halide in r²SCAN is typically 25 to 35% too narrow, by our tests."], "values": {"r²SCAN_gap_without_the_coupling_eV": 5.65, "r²SCAN_gap_with_the_coupling_eV": 5.64, "valence_top_at": "Γ", "conduction_bottom_at": "X", "valence_spin_splitting_meV": 0, "valence_spin_splitting_coefficient_α_eV_Å": 0, "conduction_spin_splitting_meV": 0, "conduction_spin_splitting_coefficient_α_eV_Å": 0}, "structure": {"cell": {"a": 8.574}, "sites": [["Rb", "8c", 0.25, 0.25, 0.25], ["Ti", "4a", 0, 0, 0], ["F", "24e", 0.2182, 0, 0]], "relaxed_in": "r²SCAN", "starting_structure": "a calculated one from the Materials Cloud three-dimensional crystals database, as copied in the data set Massive Atomic Diversity"}, "ground_state": {"method": "r²SCAN", "program": "dft", "energy_above_hull_meV_per_atom": 19, "magnetic_order": "none"}, "notes_on_the_results": {"notes": ["Without the coupling, the valence edge at Γ is a threefold level. With it, the second pair of levels there lies under 1 meV lower than the first, and the third 32 meV lower. The closest fit to one threefold level has a split-off energy of 32 meV. That doesn't count as a value, since without the coupling another level lies only 272 meV beyond it, and may be among those pairs.", "Without the coupling, the conduction edge at X has three levels within 115 meV. With it, the second pair of levels there lies 105 meV higher than the first, and the third 133 meV higher. The closest fit to one threefold level has a split-off energy of 38 meV. That doesn't count as a value, since unrelated levels can fit so small an energy by chance.", "The remaining notes are on the crystal's structure and ground state.", "The crystal lies 19 meV per atom above another structure of this formula, one built by analogy with a form of Rb₂HfF₆, in space group P-3m1."]}, "run_times": {"this_property": ["r²SCAN+SOC single point with band energies (9 atoms, 4×4×4 k-mesh, with a search for the band edges over many further k-points): 7 s on 16 vCPUs (AMD EPYC)."]}}